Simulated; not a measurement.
{"material": "amorphous Hf₂Si₂O₅N₂", "defect": "holes trapped by the film itself, singly and as a closed-shell pair", "method": "These results are calculated by density functional theory, in the hybrid HSE06 unless a key names another functional. The film is modelled by 6 periodic cells, with no surface, which were chosen from 12 for a low energy, a wide gap and few dangling bonds. First the learned potential PET-MAD-S 1.6 quenched them from the melt at about 70 K/ps, with springs to keep hot anions from pairing. r²SCAN then aged each by keeping whichever of over 100 local disturbances lowered it, and r²SCAN+rVV10 relaxed it to zero stress. Plain r²SCAN then relaxed its atoms once more. Each site is one cell, with the deepest trap that was found in it at each charge. A pair can lie elsewhere than a single carrier, or switch several bonds, so U needn't be one trap's. Our plane-wave PAW DFT code relaxed each charge at fixed volume and spin, first in r²SCAN (500 eV) from distorted starts and from the neighbouring charges' structures, and then in HSE06 (450 eV) from the best of those, at Γ. Spin–orbit coupling and zero-point motion are left out. Charged cells have Kumagai and Oba's correction, and vertical levels that of Gake et al., both in our own code, with the film's dielectric constants from perturbation theory in r²SCAN, at Γ in one to three of its cells.", "known_error": "In our tests, mostly on vacancies, H and main-group guests in oxides and nitrides, a site's thermodynamic level in HSE06 moved by 0.05 eV in VASP at the same structures (root mean square), by 0.2 in a cell four times as large, and by 0.2 with 60% more starts, which moved a mean of six sites by 0.1. Most hardly moved, and a few by 1 eV or more. Those starts moved HSE06's vertical levels by 0.4 eV, and formation energies in both HSE06 and r²SCAN by 0.2, apart from two sites in Si₃N₄. Where we compared them, HSE06's gaps of such cells lay from about 1.5 eV under measured ones (SiO₂ and AlN) to about 1 over (Nb₂O₅), so whether a level near an edge is in a real film's gap isn't settled.", "check_against_measurements": "We found no measured level of an identified defect in an amorphous nitride. In HSE06, eleven vertical levels in amorphous oxides were 0.9 eV from measured absorption, photoemission and detrapping energies (root mean square), which misses our bar of 0.6, though an absorption also has the attraction that these leave out. The error in a change was 1.2 eV, against 2.1 for predicting none. HSE06's thermodynamic levels in two silicate glasses failed against redox potentials in melts: under 80% of pairs were in order, and changes were worse than predicting none. A melt compensates each charge and these cells don't, and the errors follow the defect's charge, by about 1 eV for each unit.", "definitions": "A level is the Fermi level at which two relaxed charges are equal in energy, whatever barrier lies between them. A vertical level keeps the atoms of its first charge, and has no attraction between electron and hole. Each method's edges are its own highest filled and lowest empty levels of the same cell with nothing added. They can be tail states, and they and the film's own traps can lie on the miscoordinated atoms that a fast quench leaves. U is the level at which a charge gains an electron less that at which it loses one. A carrier counts as spread if under about half of it lies in a sphere of 15 atoms' volume. So small a cell can't hold a shallow, hydrogen-like state. A state with no unpaired electron is spin-restricted. Each method has its own state of each charge, which is the lowest that it found, except that one with a spread carrier has to be 0.7 eV lower to count. Charges that weren't tried can be lower, as the film itself can trap further carriers. A bond is any contact within 0.45 Å of the covalent radii's sum that no third atom bridges at over 80°.", "charges_tried": ["+2", "+1", "0"], "sites": 6, "levels": [{"charges": "+2/+1", "above_valence_edge_in_hse06_ev": {"mean": 0.74, "standard_deviation": 0.7, "sites": 6}, "below_conduction_edge_in_hse06_ev": {"mean": 3.64, "standard_deviation": 0.67, "sites": 6}, "above_valence_edge_by_site_in_hse06_ev": [0.56, 0.88, 0.48, -0.37, 1.63, 1.28], "above_valence_edge_in_r2scan_ev": {"mean": -0.08, "standard_deviation": 0.69, "sites": 6}, "notes_on_hse06": ["At 1 of the 6 sites it lies below the valence edge, so charge +2 is at best metastable."]}, {"charges": "+1/0", "above_valence_edge_in_hse06_ev": {"mean": 0.72, "standard_deviation": 0.17, "sites": 6}, "below_conduction_edge_in_hse06_ev": {"mean": 3.67, "standard_deviation": 0.27, "sites": 6}, "above_valence_edge_by_site_in_hse06_ev": [0.79, 0.54, 0.93, 0.88, 0.53, 0.66], "above_valence_edge_in_r2scan_ev": {"mean": 0.18, "standard_deviation": 0.14, "sites": 6}}, {"charges": "+2/0", "above_valence_edge_in_hse06_ev": {"mean": 0.73, "standard_deviation": 0.29, "sites": 6}, "below_conduction_edge_in_hse06_ev": {"mean": 3.65, "standard_deviation": 0.29, "sites": 6}, "above_valence_edge_by_site_in_hse06_ev": [0.67, 0.71, 0.71, 0.25, 1.08, 0.97], "above_valence_edge_in_r2scan_ev": {"mean": 0.05, "standard_deviation": 0.3, "sites": 6}}], "vertical_levels": [{"from_charge": "+1", "to_charge": "+2", "above_valence_edge_in_hse06_ev": {"mean": -0.71, "sites": 1}, "below_conduction_edge_in_hse06_ev": {"mean": 5.01, "sites": 1}, "above_valence_edge_by_site_in_hse06_ev": [null, null, -0.71, null, null, null], "notes_on_hse06": ["At 5 of the 6 sites there is no value, as a carrier lay away from the defect, the orbital nearest the gap wasn't the defect's, the changed state wasn't found on it, or a calculation failed. The mean leaves such sites out.", "At 1 of the 6 sites it lies within the valence band."]}, {"from_charge": "+1", "to_charge": "0", "above_valence_edge_in_hse06_ev": {"mean": 1.99, "standard_deviation": 0.24, "sites": 6}, "below_conduction_edge_in_hse06_ev": {"mean": 2.39, "standard_deviation": 0.33, "sites": 6}, "above_valence_edge_by_site_in_hse06_ev": [2.08, 1.77, 2.23, 2.26, 1.68, 1.94]}], "u_by_charge_in_hse06_ev": {"+1": {"mean": -0.02, "standard_deviation": 0.84, "sites": 6}}, "states_in_hse06": [{"charge": "+2", "sites_by_where_its_carriers_lie": {"bound": 6}, "sites_where_it_is_the_lowest_of_the_charges_tried_somewhere_in_the_gap": 5, "sites_by_unpaired_electrons": {"0": 6}, "sites_with_a_new_bond_between_anions": {"N–N": 4, "N–O": 2}}, {"charge": "+1", "sites_by_where_its_carriers_lie": {"bound": 6}, "sites_where_it_is_the_lowest_of_the_charges_tried_somewhere_in_the_gap": 3, "sites_by_unpaired_electrons": {"1": 6}, "sites_by_element_with_most_spin": {"N": 6}}, {"charge": "0", "sites_where_it_is_the_lowest_of_the_charges_tried_somewhere_in_the_gap": 6, "sites_by_unpaired_electrons": {"0": 6}}], "film": {"cells": 6, "atoms_in_a_cell": {"Hf": 20, "N": 20, "O": 50, "Si": 20}, "atoms_of_all_its_cells_by_number_of_bonds_in_r2scan": {"Hf": {"4": 2, "5": 24, "6": 61, "7": 29, "8": 3, "9": 1}, "N": {"3": 69, "4": 50, "5": 1}, "O": {"2": 114, "3": 172, "4": 14}, "Si": {"4": 116, "5": 4}}, "density_in_r2scan_rvv10_g_per_cm3": 6.23, "static_dielectric_constant_in_r2scan": 11.96, "electronic_dielectric_constant_in_r2scan": 3.82, "gap_in_hse06_ev": 4.39, "gap_in_r2scan_ev": 3.43}, "run_times": ["a batch of r²SCAN relaxations in our DFT code, 54 runs (110 atoms): 11 to 671 s each on 16 vCPUs (AMD EPYC).", "a batch of HSE06 relaxations in our DFT code, 37 runs (110 atoms): 49 to 1,529 s each on 16 vCPUs (AMD EPYC, Intel Xeon).", "a batch of HSE06 single points in our DFT code, 6 runs (110 atoms): 39 to 142 s each on 16 vCPUs (AMD EPYC)."]}